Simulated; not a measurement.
{"formula": "GdO(NO3)", "space_group": "Aem2", "property": "magnetocrystalline anisotropy and orbital moments", "method": {"name": "r²SCAN with spin–orbit coupling, in the projected form, by second variation, and then self-consistently, without the spins' canting", "program": "dft", "known_error": "On insulators of Gd and Eu in our tests, the results that passed our checks missed the measured anisotropy by up to 0.4 meV for each such atom. r²SCAN has no unique form for spins that can tilt. On 60 random magnets with small cells, in the DFT code but with older PAW data and coarser k-meshes, the spin–orbit part in its multicollinear form, which we trust less, differed from the projected form's by a median of 21%, and had the other sign for 6."}, "notes": ["These values belong to the calculated collinear order, which may well not be the real one, and another order would have others.", "A half-filled f shell has next to no orbital moment, so its own anisotropy is small. In our tests on gadolinium and on compounds of it and of europium, the results that passed our checks missed the measured anisotropy by up to 0.4 meV for each such atom in insulators, in r²SCAN, and by up to 1.8 in metals, in PBEsol.", "The anisotropy is for 0 K, and includes the dipolar energy. We haven't tested the orbital moments against measurements.", "The remaining notes are on the crystal's structure and ground state.", "The gap in r²SCAN+rVV10 is typically 20 to 30% too narrow, by our tests.", "r²SCAN+rVV10 can choose the wrong magnetic order, or give one to a crystal that really has none."], "caution": "The crystal's structure or ground state is in some doubt; see the notes after the results.", "values": {"anisotropy_constant_MJ_per_m3": 0.0076, "anisotropy_energy_meV_per_magnetic_atom": 0.0035, "easy_axis": "c", "hard_axis": "a", "direction_is_clear_of_the_known_error": false, "orbital_moments_μB": {"spins along c": {"Gd": 0.015}, "spins along b": {"Gd": 0.015}}}, "structure": {"cell": {"a": 9.474, "b": 5.526, "c": 5.626}, "sites": [["Gd", "4c", 0.1225, 0.25, 0], ["N", "4c", 0.3508, 0.25, 0.3798], ["O", "4a", 0, 0, 0.2404], ["O", "4c", 0.4552, 0.25, 0.4978], ["O", "8d", 0.2895, 0.0548, 0.309]], "relaxed_in": "r²SCAN+rVV10", "starting_structure": "a calculated one, made by putting other elements into a structure from the Materials Project or the Crystallography Open Database and relaxing it with the learned potential PET-OMat"}, "ground_state": {"method": "r²SCAN+rVV10", "program": "dft", "energy_above_hull_meV_per_atom": 0, "magnetic_order": "antiferromagnetic"}, "notes_on_the_results": {"notes": ["In the calculated order, spins are opposed in all of the Gd–Gd pairs at 3.61 Å and in all at 3.65 Å. The real crystal's pattern can be another.", "Spin–orbit coupling is added to the collinear state by second variation, and then self-consistently. In r²SCAN the spin moments within atomic spheres are Gd ±6.84 μB. Without spin–orbit coupling, and on a rough k-mesh, the gap is about 3.4 eV. With the coupling, the narrowest in the self-consistent runs is 3.36 eV.", "The easiest direction comes out as c. Spins along b cost 0.0035 meV per magnetic atom more, and along a, the hardest, 0.0522. The barrier between the first two is K = 0.0076 MJ/m³. K is less than semilocal functionals can miss by for half-filled f shells, so which direction is easier isn't settled.", "In meV per magnetic atom, the energy along b less that along c is made of +0.0009 from spin–orbit coupling in second variation, −0.0012 from making it self-consistent and +0.0038 from the dipolar fields between the atoms (without a sample's shape). Half the change in each element's spin–orbit energy is Gd −0.0017, N +0.0000, O −0.0009. That splits what two elements cause together equally between them, and would add up to the first part if second order were exact. Here the shares add up to −0.0026, which is far from it, so they are at best a rough guide to which element causes the anisotropy.", "Orbital moments are means over a site's atoms, projected on orthogonalised (Löwdin) atomic orbitals, in second variation, and positive where parallel to the atom's spin.", "The dipolar part is summed over the spin density of the run without spin–orbit coupling. It leaves out each atom's field on itself, taking an atom to be all the points that lie nearest to it.", "In its projected form, r²SCAN sees the spin density only along the direction that is being tested, so a tilt of the spins away from that direction has no exchange field. Symmetry lets the spins cant when they lie along some of these directions. The projected form leaves out the energy of that canting, which can exceed the whole anisotropy, and reverse its sign. Second variation in the multicollinear form, which includes canting but can also give an ion a false anisotropy, above all one of spin ½, would make the whole energy along b less that along c +0.0007 meV per magnetic atom, in place of +0.0035.", "The finest k-mesh has 512 points, with a smearing of 0.05 eV. The directions are compared by their free energies at that smearing. The PAW data and the cutoff, of 594 eV, are the defaults of the DFT code.", "The remaining notes are on the crystal's structure and ground state.", "The crystal's relaxation moved far from the starting structure."]}, "run_times": {"this_property": ["r²SCAN single point (12 atoms, 64 k-points, spin-polarised): 10 s on 8 vCPUs (Intel Xeon).", "NumPy and SciPy, dipolar sum over the spin density: 4 s on 8 vCPUs (Intel Xeon).", "r²SCAN single point with force-theorem magnetic anisotropy, continued from the converged state, 2 runs (12 atoms, 64 k-points, spin-polarised): 25 s and 84 s (512-point k-mesh for the non-self-consistent bands) on 8 vCPUs (Intel Xeon).", "r²SCAN+SOC single point, 3 runs (12 atoms, 512 k-points, non-collinear): 1.8 to 2.0 min each on 8 vCPUs (Intel Xeon), summing to 5.8 min.", "r²SCAN single point with force-theorem magnetic anisotropy (12 atoms, 64 k-points, 512-point k-mesh for the non-self-consistent bands, spin-polarised): 1.7 min on 8 vCPUs (Intel Xeon).", "Together these used 76 vCPU-minutes."]}}